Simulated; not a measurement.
{"formula": "CaGaTeO6", "space_group": "P-31c", "property": "magnetic moments under pressure", "method": {"name": "r²SCAN, from cells of slightly less and more volume with the shape and atoms relaxed, at 0 K", "program": "dft", "known_error": "In our tests of r²SCAN on three strongly magnetic metals, the net moment's fall with pressure was within 12% of the measured one in two of them, but three times too small in YFe₂, and in 29 crystals whose d ln m/d ln V was 1 or more, another meta-GGA found no magnetic order in half, and typically differed by a factor of two in the rest."}, "notes": ["The values leave out spin–orbit coupling.", "The remaining notes are on the crystal's structure and ground state.", "Without a U, r²SCAN can turn an insulating oxide or halide with moments into a metal.", "r²SCAN can give a metal moments that are too large, or that the real one lacks, and can choose the wrong order."], "structure": {"cell": {"a": 5.159, "c": 9.937}, "sites": [["Ca", "2b", 0, 0, 0], ["Ga", "2c", "1/3", "2/3", 0.25], ["Te", "2d", "2/3", "1/3", 0.25], ["O", "12i", 0.0088, 0.3713, 0.6431]], "relaxed_in": "r²SCAN", "starting_structure": "a calculated one from the Alexandria database"}, "values": {"log_moment_slope_with_log_volume": 0.09, "hydrostatic_bulk_modulus_GPa": 96.3}, "ground_state": {"method": "r²SCAN", "program": "dft", "energy_above_hull_meV_per_atom": 129, "magnetic_order": "ferromagnetic"}, "notes_on_the_results": {"notes": ["With 2% less and more volume (steps of 0.02 in ln V), and the shape and atoms relaxed, in the same magnetic order, the pressure changes by +2.00 and −1.86 GPa, which is a bulk modulus of 96.3 GPa. Each 1% of volume changes a by 0.15% and c by 0.71%.", "The integral of the spin density's size, which is 0.13 μB per atom, changes by −0.18% when squeezed and by +0.19% when stretched, so d ln m/d ln V is 0.09. The net moment doesn't change."]}, "run_times": {"this_property": ["r²SCAN relaxation in a fixed cell, 5 runs (18 atoms, 500 k-points, spin-polarised): from 19 s (3 steps) to 49 s (4 steps) on 16 vCPUs, summing to 2.7 min."]}}